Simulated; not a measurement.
{"material": "amorphous SiO₂/largely crystalline HfO₂ with an oxide layer of 75% P and 25% In", "family": "dipole layers between amorphous silica and largely crystalline hafnia", "design": {"dopant": "P", "codopant": "In", "share": 25}, "added_cations_1e14_per_cm2": {"In": 1.81, "P": 5.44}, "method": "Learned potentials made this structure. NEP89 quenched the two films, and PET-MAD relaxed them, and then, with every mass set to 25 u, melted the middle of the stack at 5000 K, held it at 3200 K for 4.5 ps, cooled it to 1400 K in 9 ps and then to 100 K, and relaxed it. r²SCAN at 500 eV (PAW, Γ point, dipole correction) then relaxed it for up to 12 steps, towards 0.12 eV/Å. Atoms tagged 0 stayed where the potentials put them, and those tagged 2 moved as one body. The undoped stacks' and crystalline oxides' values were calculated beforehand in the DFT code, with the same PAW files. A threshold shift is the vacuum step of a blank, which is the same stack with a layer of HfO₂, less this stack's. In trials with P alone, no chain of bonds joined the silica to the hafnia in 3 of 16 cells. The shift of such a cell is that of two separate faces with the oxide between them, and not of a bonded gate stack.", "check_against_measurements": "This method missed its check: for six elements, differences between mean shifts were 0.32 V off, where 0.25 was allowed and predicting no change gives 0.44. That supports a large change's direction, and not its size. The other quantities are unchecked. No measured shift was compared for In. No measured shift was compared for P.", "limits": "There is no silicon channel, gate metal or fixed charge, and the layer was put at the interface by hand. The potentials have no explicit long-range electrostatics. PET-MAD's energies favour large dipoles more than r²SCAN's do, so it probably exaggerates differences between layers. The slab's free faces can set its gap. The melt's height is fixed by an assumed volume for each oxide, which the added thickness mostly repeats.", "note": "This is one small glass. Its step scatters from glass to glass by 0.6 to 1.2 V, depending on the layer, so only the mean of many is a prediction. A state's shares are as the DFT code divides it among the atoms, and another division would give other shares.", "zero_of_the_shifts": "The blank only adds HfO₂ to HfO₂, which should shift nothing, yet its vacuum step lies 0.26 ± 0.05 V from that of the stack with no layer, for an unknown cause. So the zero of these shifts is unsure by about that much, and those from the blank were mostly more negative than the measured ones.", "threshold_shift_of_all_cells_V": {"mean": -0.354, "standard_error": 0.098, "cells": 124, "mean_from_the_stack_with_no_layer": -0.081}, "r2SCAN": {"vacuum_step_hafnia_less_silica_eV": -1.815, "slab_gap_eV": 3.567, "highest_filled_state_shares": {"Si": 0.01, "O": 0.94, "Hf": 0.0, "P": 0.05, "In": 0.0}, "lowest_empty_state_shares": {"Si": 0.0, "O": 0.49, "Hf": 0.26, "P": 0.02, "In": 0.22}, "threshold_shift_V": 0.574, "largest_force_left_eV_per_angstrom": 0.365, "dopants": {"In": {"effective_coordination_number": 4.92, "oxygen_bond_angstrom": 2.132, "share_of_its_oxygens_on_Si": 0.25, "share_of_its_oxygens_on_Hf": 0.88}, "P": {"effective_coordination_number": 3.81, "oxygen_bond_angstrom": 1.534, "share_of_its_oxygens_on_Si": 0.27, "share_of_its_oxygens_on_Hf": 0.5}}, "Si_O_Si_bridges": 43, "oxygens_on_one_Si": 10, "O_O_bonds": 0}, "structure_from_the_learned_potentials": {"cell_angstrom": [10.5, 10.5, 30.0], "elements": "Si Si O O O O Si Si O Si Si Si O O Si O O O O O Si Si Si O Si Si O O Si Si O Si O O O O O Si Si O O O O O O O O O O O Si O Si O O O Si O O O Si O O O O O O O O Si Si O O O O O Hf Hf Hf O O O Hf O O O O O Hf O Hf O Hf O O O O Hf O O Hf O Hf Hf Hf O O Hf Hf O Hf O O O O O Hf O O O O O Hf Hf Hf O Hf O Hf O O O O O O Hf O O O O O Hf O Hf P O P In O O P O P P O O O In O O P O O O O O O O O O", "tags": "11101110100010000010101010011111000100001110011001001010010111100110010111211111121212222121212112221222111211222212111221212112221111222222112111111111111111111111111111", "positions_angstrom": [[1.698, 2.453, 12.315], [8.255, 1.012, 9.232], [1.909, 5.711, 9.588], [2.651, 1.291, 7.236], [3.074, 8.768, 13.454], [10.021, 9.233, 11.712], [4.253, 8.415, 12.379], [8.625, 1.405, 6.126], [8.96, 6.851, 12.073], [2.862, 2.906, 7.166], [1.826, 6.92, 8.519], [10.411, 3.842, 6.076], [4.804, 6.94, 12.615], [6.499, 3.457, 7.4], [7.624, 4.631, 7.444], [4.256, 3.054, 6.245], [7.015, 5.874, 6.62], [8.949, 10.359, 5.704], [5.393, 9.594, 12.529], [7.37, 8.236, 5.578], [0.189, 0.093, 11.066], [3.783, 0.12, 7.273], [1.681, 4.106, 9.602], [3.461, 9.398, 6.242], [8.645, 8.345, 11.65], [7.291, 8.768, 8.784], [8.755, 1.414, 7.769], [9.188, 5.3, 14.076], [9.097, 4.366, 15.403], [8.876, 3.936, 9.916], [0.524, 1.326, 12.095], [5.22, 5.478, 13.255], [2.096, 7.242, 5.373], [6.136, 8.044, 7.894], [7.091, 1.838, 5.64], [2.609, 3.068, 16.2], [9.135, 4.276, 6.989], [0.604, 6.722, 5.86], [6.324, 7.329, 6.43], [3.176, 3.6, 8.625], [3.249, 1.958, 12.468], [1.349, 3.116, 13.746], [8.115, 2.481, 9.917], [7.843, 4.937, 9.007], [9.776, 2.42, 5.494], [7.758, 8.255, 10.272], [1.611, 8.325, 9.242], [1.421, 3.504, 6.659], [3.222, 7.095, 7.696], [10.498, 3.876, 9.379], [3.409, 7.758, 6.218], [8.639, 8.682, 7.825], [8.421, 5.438, 12.649], [4.869, 7.239, 5.709], [3.624, 8.627, 10.928], [10.0, 7.893, 5.595], [8.78, 8.806, 6.176], [1.698, 10.449, 10.464], [7.026, 10.352, 9.032], [8.873, 4.403, 11.473], [1.286, 2.923, 15.349], [4.822, 5.43, 14.795], [1.821, 3.49, 11.082], [5.224, 0.85, 7.049], [3.758, 9.966, 8.734], [0.052, 3.804, 15.859], [4.381, 4.312, 12.411], [0.204, 5.249, 5.24], [0.657, 6.54, 7.478], [2.71, 9.372, 9.825], [5.748, 2.313, 6.528], [9.566, 0.399, 9.96], [3.415, 7.999, 18.906], [6.09, 2.437, 21.113], [7.87, 2.483, 24.755], [1.407, 9.492, 14.992], [7.584, 5.787, 18.298], [5.159, 4.206, 20.582], [4.754, 7.679, 20.655], [0.859, 9.477, 21.058], [3.57, 2.555, 20.985], [2.621, 5.988, 24.749], [10.148, 7.66, 20.588], [10.312, 2.486, 24.698], [3.617, 9.48, 20.915], [7.872, 5.982, 24.75], [2.614, 9.487, 24.752], [10.266, 7.738, 22.741], [9.017, 7.735, 24.328], [6.841, 4.174, 19.17], [6.43, 9.483, 23.228], [9.03, 2.499, 21.064], [9.018, 0.732, 24.33], [1.069, 6.251, 21.084], [7.543, 4.229, 22.938], [5.901, 7.89, 18.96], [8.501, 7.332, 19.375], [3.764, 0.734, 24.328], [5.016, 0.733, 22.743], [7.545, 0.73, 22.942], [2.471, 2.576, 19.375], [5.017, 7.732, 22.741], [3.764, 7.736, 24.325], [3.767, 4.235, 24.329], [9.958, 0.623, 20.649], [6.148, 9.386, 21.103], [8.87, 9.436, 20.844], [1.181, 5.988, 23.222], [7.387, 9.225, 19.457], [6.125, 6.016, 21.113], [6.43, 5.982, 23.227], [7.544, 7.734, 22.94], [5.016, 4.233, 22.745], [10.268, 0.734, 22.742], [1.036, 0.99, 19.517], [10.313, 5.987, 24.695], [2.13, 6.121, 19.208], [3.524, 0.742, 19.061], [1.628, 4.289, 18.848], [2.294, 7.738, 22.934], [2.296, 0.737, 22.936], [6.313, 0.537, 19.177], [6.43, 2.48, 23.228], [6.778, 1.809, 14.843], [1.178, 9.487, 23.222], [5.706, 2.679, 16.35], [4.833, 0.743, 20.657], [10.308, 9.487, 24.697], [1.181, 2.486, 23.224], [2.619, 2.487, 24.754], [3.326, 5.926, 17.427], [0.884, 7.852, 19.04], [9.492, 4.886, 20.34], [6.024, 6.074, 17.16], [5.055, 9.483, 24.695], [9.018, 4.231, 24.325], [5.061, 2.483, 24.702], [5.063, 5.987, 24.701], [7.866, 9.483, 24.76], [2.295, 4.236, 22.938], [3.736, 5.847, 20.391], [4.572, 7.412, 17.31], [10.267, 4.232, 22.739], [2.198, 9.666, 19.428], [2.516, 8.272, 14.828], [7.708, 9.222, 17.328], [0.901, 10.38, 16.151], [6.277, 2.364, 18.259], [7.703, 8.88, 12.909], [0.812, 1.304, 15.633], [4.646, 2.735, 12.338], [3.652, 8.518, 15.852], [8.614, 10.429, 17.213], [6.704, 10.008, 13.278], [6.816, 5.356, 12.905], [8.156, 3.16, 14.885], [9.874, 9.961, 16.355], [4.27, 4.261, 16.425], [9.046, 0.227, 18.674], [5.377, 2.32, 11.15], [9.964, 3.726, 21.126], [1.687, 10.1, 17.37], [0.862, 3.021, 21.051], [5.265, 2.472, 13.742], [1.844, 6.984, 14.86], [4.364, 3.438, 18.711], [7.971, 1.162, 16.632], [7.273, 0.862, 12.907], [8.584, 5.107, 16.771], [6.425, 10.137, 14.777]]}, "structure_after_r2SCAN": {"cell_angstrom": [10.5, 10.5, 30.0], "elements": "Si Si O O O O Si Si O Si Si Si O O Si O O O O O Si Si Si O Si Si O O Si Si O Si O O O O O Si Si O O O O O O O O O O O Si O Si O O O Si O O O Si O O O O O O O O Si Si O O O O O Hf Hf Hf O O O Hf O O O O O Hf O Hf O Hf O O O O Hf O O Hf O Hf Hf Hf O O Hf Hf O Hf O O O O O Hf O O O O O Hf Hf Hf O Hf O Hf O O O O O O Hf O O O O O Hf O Hf P O P In O O P O P P O O O In O O P O O O O O O O O O", "tags": "11101110100010000010101010011111000100001110011001001010010111100110010111211111121212222121212112221222111211222212111221212112221111222222112111111111111111111111111111", "positions_angstrom": [[1.768, 2.384, 12.199], [8.271, 0.989, 9.226], [1.908, 5.722, 9.594], [2.651, 1.291, 7.236], [3.268, 8.77, 13.105], [10.047, 9.168, 11.671], [4.355, 8.232, 12.019], [8.625, 1.405, 6.126], [9.096, 6.72, 11.954], [2.862, 2.906, 7.166], [1.826, 6.92, 8.519], [10.411, 3.842, 6.076], [4.889, 6.789, 12.382], [6.499, 3.457, 7.4], [7.624, 4.631, 7.444], [4.256, 3.054, 6.245], [7.015, 5.874, 6.62], [8.949, 10.359, 5.704], [5.548, 9.364, 11.999], [7.37, 8.236, 5.578], [0.212, 0.032, 11.034], [3.783, 0.12, 7.273], [1.69, 4.114, 9.563], [3.461, 9.398, 6.242], [8.729, 8.209, 11.57], [7.291, 8.768, 8.784], [8.755, 1.414, 7.769], [9.249, 5.175, 13.994], [9.103, 4.15, 15.242], [8.915, 3.902, 9.851], [0.558, 1.284, 12.045], [5.274, 5.31, 12.961], [2.096, 7.242, 5.373], [6.136, 8.044, 7.894], [7.091, 1.838, 5.64], [2.504, 2.518, 16.198], [9.135, 4.276, 6.989], [0.604, 6.722, 5.86], [6.324, 7.329, 6.43], [3.176, 3.6, 8.625], [3.327, 1.886, 12.186], [1.57, 2.965, 13.699], [8.14, 2.458, 9.9], [7.843, 4.937, 9.007], [9.776, 2.42, 5.494], [7.794, 8.197, 10.234], [1.519, 8.365, 9.122], [1.421, 3.504, 6.659], [3.222, 7.095, 7.696], [10.527, 3.858, 9.29], [3.409, 7.758, 6.218], [8.639, 8.682, 7.825], [8.512, 5.335, 12.557], [4.869, 7.239, 5.709], [3.618, 8.329, 10.623], [10.0, 7.893, 5.595], [8.78, 8.806, 6.176], [1.748, 10.355, 10.511], [7.026, 10.352, 9.032], [8.978, 4.283, 11.425], [1.23, 2.566, 15.216], [4.756, 5.169, 14.472], [1.788, 3.502, 11.049], [5.224, 0.85, 7.049], [3.758, 9.966, 8.734], [0.028, 3.498, 15.709], [4.498, 4.219, 11.975], [0.204, 5.249, 5.24], [0.657, 6.54, 7.478], [2.687, 9.306, 9.737], [5.748, 2.313, 6.528], [9.604, 0.368, 9.925], [3.358, 7.502, 18.348], [5.913, 1.939, 20.577], [7.69, 2.003, 24.174], [1.332, 9.219, 14.397], [7.337, 5.364, 18.077], [5.001, 3.685, 20.0], [4.657, 7.21, 20.051], [0.75, 9.053, 20.479], [3.415, 2.05, 20.238], [2.44, 5.508, 24.167], [10.064, 7.294, 20.034], [10.131, 2.006, 24.117], [3.49, 9.006, 20.341], [7.692, 5.502, 24.169], [2.433, 9.007, 24.171], [10.085, 7.259, 22.16], [8.836, 7.255, 23.746], [6.78, 3.596, 18.76], [6.249, 9.003, 22.646], [8.757, 2.006, 20.505], [8.837, 0.252, 23.749], [0.885, 5.789, 20.518], [7.362, 3.75, 22.357], [5.872, 7.364, 18.347], [8.4, 6.937, 18.937], [3.583, 0.254, 23.747], [4.835, 0.253, 22.162], [7.364, 0.251, 22.36], [2.44, 2.068, 18.501], [4.836, 7.252, 22.16], [3.583, 7.256, 23.744], [3.586, 3.755, 23.748], [9.906, 0.248, 20.049], [6.024, 8.871, 20.509], [8.766, 9.089, 20.279], [1.0, 5.508, 22.64], [7.304, 8.793, 18.908], [6.04, 5.536, 20.464], [6.25, 5.502, 22.645], [7.363, 7.255, 22.358], [4.835, 3.754, 22.164], [10.087, 0.254, 22.161], [1.012, 0.534, 18.905], [10.132, 5.507, 24.114], [1.983, 5.624, 18.695], [3.497, 0.179, 18.382], [1.476, 3.79, 18.44], [2.113, 7.259, 22.352], [2.114, 0.258, 22.355], [6.249, 0.088, 18.645], [6.248, 2.001, 22.647], [6.848, 1.616, 14.349], [0.997, 9.008, 22.641], [5.63, 2.225, 15.818], [4.684, 0.28, 20.053], [10.127, 9.008, 24.116], [1.0, 2.007, 22.643], [2.438, 2.007, 24.172], [3.068, 5.45, 16.858], [0.809, 7.404, 18.482], [9.313, 4.367, 19.758], [5.753, 5.352, 16.881], [4.874, 9.003, 24.114], [8.836, 3.752, 23.744], [4.88, 2.003, 24.12], [4.882, 5.507, 24.12], [7.685, 9.004, 24.179], [2.114, 3.757, 22.357], [3.615, 5.374, 19.84], [4.411, 6.848, 16.74], [10.086, 3.753, 22.158], [2.109, 9.185, 18.837], [2.486, 8.032, 14.247], [7.615, 8.834, 16.763], [0.767, 9.99, 15.603], [6.291, 1.888, 17.706], [7.732, 8.616, 12.837], [0.668, 0.97, 15.24], [4.701, 2.641, 11.862], [3.457, 8.104, 15.445], [8.539, 10.02, 16.655], [6.724, 9.778, 12.927], [6.896, 5.248, 12.771], [8.195, 2.973, 14.616], [9.741, 9.555, 15.709], [4.261, 3.821, 16.029], [9.038, -0.205, 18.087], [5.269, 2.188, 10.603], [9.723, 3.204, 20.564], [1.512, 9.611, 16.815], [0.567, 2.401, 20.511], [5.487, 2.387, 13.173], [1.84, 6.76, 13.95], [4.347, 2.983, 18.103], [7.936, 0.803, 16.129], [7.415, 0.563, 12.509], [8.502, 4.838, 16.584], [6.241, 10.005, 14.342]]}, "run_times": ["melt and quench of 2 cells with the learned potential PET-MAD, 64 runs (170 atoms): 2,141 to 4,055 s each on 4 vCPUs (AMD EPYC, Intel Xeon).", "r²SCAN relaxation, 128 runs (170 atoms): 120 to 1,456 s each on 16 vCPUs (AMD EPYC, Intel Xeon).", "HSE06 single point, 4 runs (170 atoms): 403 to 1,291 s each on 16 vCPUs (AMD EPYC, Intel Xeon)."]}